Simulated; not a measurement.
{"formula": "Hf3FeRu4", "space_group": "P4/mmm", "property": "Mössbauer parameters", "of": {"nucleus": "99Ru"}, "method": {"name": "r²SCAN", "program": "dft", "known_error": "In our tests its isomer shifts missed 11 measured ones by 0.06 mm/s on average, of a range of 1.9."}, "notes": ["The parameters are for atoms at rest. Velocities are for the γ ray of 89.4 keV. The coupling is eQVzz, for the excited level's tabulated quadrupole moment Q of +231 mb (Stone, IAEA, INDC(NDS)-0833, 2021). A site's number counts its element's sites in the structure's order.", "The hyperfine field rests on the calculated magnetic order, leaves out its orbital and dipolar parts, which can be as large, and isn't given as a value. In our tests on two oxides, with parallel spins, it was 0.9 and 2.9 times the measured one.", "The isomer shift is against Ru metal, from the density at the nucleus by a straight line that is fitted to the measured shifts of 11 sites. Four of those are complex ions, which we calculated in salts of our own choice. We haven't compared this nucleus's calculated couplings with measured ones.", "Spin–orbit coupling is left out, which can move the gradients at and beside Hf. In our tests it moved some heavy elements' by next to nothing, and Bi's in Bi₂Se₃ by over half.", "The gradients are those of the magnetic state, whose order, uneven filling of the orbitals or slight distortion can give a site a gradient or an asymmetry that the structure's symmetry forbids.", "The remaining notes are on the crystal's structure and ground state.", "r²SCAN puts the magnetic metals Cr, Fe and Co too low in energy beside many of their compounds, so one that has been made can seem unstable, most of all where that element is among its competing phases.", "r²SCAN can give a metal moments that are too large, or that the real one lacks, and can choose the wrong order."], "caution": "The crystal's structure or ground state is in some doubt; see the notes after the results.", "structure": {"cell": {"a": 3.193, "c": 12.546}, "sites": [["Hf", "1a", 0, 0, 0], ["Hf", "2g", 0, 0, 0.2612], ["Fe", "1b", 0, 0, 0.5], ["Ru", "2h", 0.5, 0.5, 0.1286], ["Ru", "2h", 0.5, 0.5, 0.3861]], "relaxed_in": "r²SCAN", "starting_structure": "a calculated one from the Alexandria database"}, "values": {"sites": {"Ru1": {"isomer_shift_mm_per_s": -0.08, "quadrupole_coupling_mm_per_s": 0.09, "Vzz_1e21_V_per_m2": 1.11, "asymmetry": 0, "Vzz_axis": "along c", "contact_hyperfine_field_T": null}, "Ru2": {"isomer_shift_mm_per_s": -0.21, "quadrupole_coupling_mm_per_s": -0.15, "Vzz_1e21_V_per_m2": -1.98, "asymmetry": 0, "Vzz_axis": "along c (towards a neighbouring Ru)", "contact_hyperfine_field_T": null}}, "mean_isomer_shift_mm_per_s": -0.14}, "ground_state": {"method": "r²SCAN", "program": "dft", "energy_above_hull_meV_per_atom": 36, "magnetic_order": "ferromagnetic", "kind_of_order_is_decided_in_this_method": false}, "notes_on_the_results": {"notes": ["At Ru1, a coarser mesh of k-points changes the quadrupole coupling by 0.01 mm/s.", "At Ru1 the calculation gives a contact hyperfine field of +1.1 T, counted as positive along the crystal's net spin moment.", "At Ru2 the calculation gives a contact hyperfine field of −36.6 T, counted as positive along the crystal's net spin moment.", "By Löwdin's projections, Ru1's d orbitals hold 7.43 electrons, and dxy + dx²−y² − (dxz + dyz)/2 − dz² is +0.01, with z along the axis of Vzz; Ru2's d orbitals hold 7.48 electrons, and dxy + dx²−y² − (dxz + dyz)/2 − dz² is −0.02, with z along the axis of Vzz. These counts move charge from anions to cations, so they compare only between sites with like neighbours, and to about 0.03 electron. A positive imbalance makes Vzz more positive, but uneven p orbitals, which aren't counted, often outweigh it.", "The remaining notes are on the crystal's structure and ground state.", "The magnetic order is undecided, since the lowest states are too close to rank with confidence."]}, "run_times": {"this_property": ["r²SCAN single point with electric field gradients, 2 runs (8 atoms, spin-polarised): 40 s (1,452 k-points) and 63 s (3,240 k-points) on 16 vCPUs (AMD EPYC).", "r²SCAN single point (8 atoms, 676 k-points, spin-polarised): 79 s on 4 vCPUs (Intel Xeon).", "Together these used 33 vCPU-minutes."]}}